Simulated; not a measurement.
{"fragment": "Ti(cyclo[CCHCHCHCH])(N(CH3)2)3", "formula": "TiC11H22N3", "face": "C54-TiSi₂(131)", "about": "Part of a network of reactions for the thermal atomic layer deposition of TiSi2 on itself. The slab was cut from the crystal at rev-vdW-DF2's lattice (a = 4.805, b = 8.267, c = 8.541 Å), and is 7.5 Å thick, with its lowest 50% of atoms held and Si and Ti outermost. In rev-vdW-DF2 its surface energy is 10% above that of the lowest face that was tried, (111), at chemical potentials midway between those of the film's equilibria with its two neighbouring solids. In rev-vdW-DF2's tests of this slab with Cl, CO and an adatom, a finer k-mesh than the energies' moved an energy of adsorption by up to 0.01 eV (0.8%), a wider cell (where the site was the same) by 0.008 eV (0.5%), and more held layers by 0.01 eV (0.7%), where the percentages are of those energies' mean size. By rev-vdW-DF2's static energies this ending would take up more Si even at the film's Si-poor limit, so a lone fragment here binds to a face that would probably be partly covered. The film is taken to be this form of the crystal, though it may grow in another, or be amorphous.", "method": "Plane-wave PAW DFT. rev-vdW-DF2 made the structures and vibrations, from starts that learned potentials proposed, and r²SCAN+rVV10, optB88-vdW and RPBE are single points on those structures. optB88-vdW is close kin to rev-vdW-DF2, so their agreement shows little, and RPBE has no dispersion, so it binds large fragments too weakly. A star marks what is adsorbed. Each fragment is alone in its cell on a clean face, where a film that grows is crowded and rough. Energies are electronic, with no zero-point energy unless they say so. The slab is Ti40Si80, with its lowest 60 atoms held, in a cell of 1.84 nm² by 27.5 Å, with a dipole correction. Its k-mesh is 2×2 shifted for structures and 3×3 for energies, which are extrapolated from a Gaussian smearing of 0.2 eV. Each energy had a search for lower electronic states. rev-vdW-DF2's also tested for a magnet, and the other methods have spin only where it found one. Free molecules and solids were relaxed in rev-vdW-DF2 too, in cells and meshes of their own, and each method has one cutoff for them and the slab. Atoms count as bonded within 1.22 times the sum of their covalent radii plus 0.1 Å, and hollows of different stacking aren't told apart. Wavenumbers are with the slab held still, so by the reduced mass the stretch of a bond to one of its atoms is too low, by up to about half where that atom is much the lighter.", "search": "The learned potential PET-MAD relaxed 112 starts, which were made by docking it at random sites. It then tried 96 changes to the lowest. Another learned potential relaxed 144 more starts. DFT relaxed 4 of the proposed structures.", "known_errors": ["Against 9 binding energies of H, O and small molecules on Ru, Rh and Ir, derived from measurements, the mean absolute error was 0.33 eV (29% of the mean size) in rev-vdW-DF2, 0.49 (43%) in r²SCAN+rVV10, 0.33 (29%) in optB88-vdW and 0.29 (25%) in RPBE. In rev-vdW-DF2, all of them were too strong. RPBE's error is mostly that of NH₃ and two alkanes, which it binds too weakly or not at all. In rev-vdW-DF2, 7 differences between them of over 0.2 eV (0.61 on average) were 25% off, and 100% had the right sign. So rev-vdW-DF2 missed our pass mark (0.2 eV and 25%, with differences under 50% off and 85% right in sign). Trends between faces are barely tested. No measured case had a halogen, a precursor or a large ligand, or was on Mo or a compound.", "In all 26 whole reactions that were checked against tabulated enthalpies (of metal halides, carbonyls and RuO₄), all four methods put the way from the gaseous precursor to the film too far uphill, by a mean 1.6 to 1.9 eV a molecule (47% to 57% of the mean size). Their spread doesn't show this error, and how it's shared among the steps is unknown.", "A random 75 early fragments were searched again, about three times as hard and from another seed. In rev-vdW-DF2 that found a state over 0.1 eV lower (3% of a mean formation energy) in 6 of them, by at most 0.8 eV. The larger ones among them had had about 50 to 65 starts on PET-MAD, where later ones have 112."], "first_starts_that_became_something_else_on_PET-MAD": {"Ti(cyclo[CCHCHCHCH])(N(CH3)2)2* + N(CH3)2*": 28, "Ti(N(CH3)2)3* + cyclo[CCHCHCHCH]*": 8, "Ti(cyclo[C(N(CH3)2)CHCHCHCH])(N(CH3)2)2*": 5, "Ti(cyclo[CCH(N(CH3)2)CHCHCH])(N(CH3)2)2*": 1}, "formation_energy_eV": {"reaction": "Ti(solid) + 11 CH4(g) + 3 NH3(g) → Ti(cyclo[CCHCHCHCH])(N(CH3)2)3* + 15.5 H2(g)", "rev-vdW-DF2": 6.88, "r²SCAN+rVV10": 8.1, "optB88-vdW": 6.52, "RPBE": 12.06, "range": "5.54 eV, 66% of their mean size (1.58 eV without RPBE)", "signs": "agree"}, "in_rev-vdW-DF2": {"bonded": "Ti to 1 Si and 2 Ti; N to 1 Ti (×2); C to 1 Ti (×5)", "bonds_to_the_slab_Å": {"Ti1–Si(s)": [2.9], "Ti1–Ti(s)": [3.07, 3.25], "N6–Ti(s)": [2.12], "N15–Ti(s)": [2.37], "C29–Ti(s)": [2.34], "C30–Ti(s)": [2.35], "C32–Ti(s)": [2.4], "C34–Ti(s)": [2.42], "C36–Ti(s)": [2.34]}, "own_bonds_Å": {"Ti1–N6": 2.11, "C2–N6": 1.48, "N6–C7": 1.48, "Ti1–N15": 2.05, "C11–N15": 1.47, "N15–C16": 1.48, "Ti1–N24": 1.96, "C20–N24": 1.46, "N24–C25": 1.46, "Ti1–C29": 2.12, "C29–C30": 1.45, "C30–C32": 1.42, "C32–C34": 1.42, "C29–C36": 1.45, "C34–C36": 1.42}, "bader_charge_e": -0.77, "bader_charges_e": {"Ti1": 1.82, "C2": 0.28, "N6": -1.18, "C7": 0.29, "C11": 0.29, "N15": -1.15, "C16": 0.27, "C20": 0.33, "N24": -1.08, "C25": 0.33, "C29": -0.51, "C30": -0.17, "C32": -0.14, "C34": -0.14, "C36": -0.17}, "work_function_eV": {"clean": 4.37, "with_it": 3.7}, "d_band_centre_of_the_bonded_atoms_when_clean_eV": 1.04, "largest_move_of_a_slab_atom_Å": 0.51, "wavenumbers_cm-1": "52 66 72 86 93 107 115 129 134 145 167 178 185 195 206 212 226 235 248 251 266 272 285 292 308 317 323 330 356 376 411 428 431 495 515 541 585 613 775 789 819 822 844 870 880 885 934 997 1009 1012 1023 1032 1045 1049 1055 1059 1077 1079 1101 1103 1106 1108 1112 1141 1176 1192 1217 1265 1330 1367 1375 1376 1382 1392 1393 1402 1404 1410 1414 1417 1422 1427 1431 1433 1436 1438 1448 1456 1458 2853 2858 2863 2867 2878 2887 2889 2896 2912 2934 2940 2948 2980 2991 2997 3018 3042 3063 3114 3123 3132 3142", "poses_and_their_eV_above_it_on_the_structures_mesh": [["Ti to 1 Si and 2 Ti; N to 1 Ti (×2); C to 1 Ti (×5)", 0.0], ["Ti to 2 Si and 1 Ti; N to 1 Ti; N to 1 Si; C to 1 Ti (×5)", 0.05], ["Ti to 3 Si and 2 Ti; N to 1 Ti (×2); C to 1 Si and 1 Ti (×2); C to 2 Ti; C to 1 Ti (×2)", 0.43]], "structure_Å": "Ti1 0.00 0.00 2.29; C2 -0.36 3.04 2.79; H3 -0.94 3.95 2.54; H4 -0.34 2.96 3.89; H5 0.66 3.18 2.41; N6 -1.01 1.85 2.19; C7 -2.30 1.67 2.89; H8 -2.14 1.61 3.98; H9 -2.79 0.74 2.56; H10 -2.98 2.50 2.67; C11 2.87 0.84 2.55; H12 2.98 0.63 3.62; H13 3.88 0.83 2.09; H14 2.47 1.86 2.40; N15 2.01 -0.17 1.90; C16 2.46 -1.48 2.43; H17 3.57 -1.55 2.37; H18 2.06 -2.31 1.84; H19 2.17 -1.60 3.49; C20 -0.71 -0.93 5.11; H21 -1.40 -0.36 5.76; H22 -0.03 -1.49 5.78; H23 -1.30 -1.66 4.53; N24 0.05 -0.04 4.24; C25 0.80 0.88 5.09; H26 0.12 1.41 5.79; H27 1.34 1.64 4.51; H28 1.53 0.34 5.71; C29 -1.07 -1.82 2.18; C30 -0.52 -3.15 2.26; H31 0.53 -3.41 2.33; C32 -1.56 -4.11 2.34; H33 -1.43 -5.19 2.45; C34 -2.79 -3.41 2.35; H35 -3.78 -3.85 2.51; C36 -2.51 -2.02 2.23; H37 -3.26 -1.24 2.25; Si(s) -0.95 -0.52 -0.41; Ti(s) 1.77 0.17 -0.43; Ti(s) -0.92 1.92 0.07; Ti(s) -1.70 -2.97 0.24"}, "doubts": ["Some of these results are doubtful; see the notes after them."], "notes_on_the_results": {"doubts": ["It has a ring that lies on the slab, and holds its Ti by only one carbon, so it's well on the way to splitting.", "In DFT 1 of its 4 starts didn't stay whole, and the lowest of those became Ti(N(CH3)2)3* + cyclo[CCHCHCHCH]*, so this minimum may be a high and short-lived one, whose energy is no guide to how strongly the face binds it."]}, "run_times": ["a search for a fragment's poses with the learned potential PET-MAD (157 atoms): 1,810 s on 16 vCPUs (AMD EPYC).", "relaxations with a learned potential, and not DFT (157 atoms): 43 s on one shared H100.", "rev-vdW-DF2 relaxation of a slab, 5 runs (120 to 157 atoms): 102 to 976 s each on 16 vCPUs (AMD EPYC, Intel Xeon).", "rev-vdW-DF2 single point on a slab, with a search for lower electronic states, 4 runs (120 to 157 atoms): 76 to 1,867 s each on 16 vCPUs (AMD EPYC, Intel Xeon).", "r²SCAN+rVV10 single point on a slab, with a search for lower electronic states, 2 runs (120 to 157 atoms): 217 to 324 s each on 16 vCPUs (AMD EPYC).", "optB88-vdW single point on a slab, with a search for lower electronic states, 2 runs (120 to 157 atoms): 103 to 125 s each on 16 vCPUs (AMD EPYC).", "RPBE single point on a slab, with a search for lower electronic states, 2 runs (120 to 157 atoms): 221 to 231 s each on 16 vCPUs (Intel Xeon).", "rev-vdW-DF2 force constants of an adsorbate by finite differences in the DFT code, 7 runs (157 atoms): 761 to 2,026 s each on 16 vCPUs (AMD EPYC, Intel Xeon)."]}